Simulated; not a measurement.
{"formula": "TlRuBr6", "space_group": "C2/m", "property": "effective masses", "method": {"name": "r²SCAN+rVV10 without spin–orbit coupling or phonons, as the bare bands' conductivity masses, averaged over each edge's carriers at 300 K", "program": "The DFT code and BoltzTraP2 26.3.1"}, "notes": ["A carrier's mass is the harmonic mean over directions.", "The distance to the next band is the least at one k-point, among the states within 0.1 eV of the edge.", "The masses are averaged over magnetic domains.", "Spin–orbit coupling on its heavy atoms can change the masses markedly.", "The moments are held in their order, which a real crystal may have lost at 300 K. Another order, even of nearly the same energy, can halve or double a heavy mass.", "The remaining notes are on the crystal's structure and ground state.", "Without a U, the gap in r²SCAN+rVV10 of a compound with moments on an open d shell can be several times too narrow.", "The magnetic orders were compared without spin–orbit coupling, which is strong on Ru, and can change which is lowest.", "r²SCAN+rVV10 can choose the wrong magnetic order, or give one to a crystal that really has none."], "caution": "Some of these results are doubtful; see the notes after them.", "values": {"electron_mass_mₑ": 3.8, "electron_masses_by_direction_mₑ": {"at 8° from [10−1]": 2.6, "at 8° from [101]": 4.5, "along b": 5.1}, "electron_mass_within_layers_mₑ": 3.3, "electron_density_of_states_mass_mₑ": 5.9, "effective_density_of_conduction_states_at_300_K_per_cm3": 3.6e+20, "distance_to_the_next_conduction_band_of_its_spin_eV": 0.01, "hole_mass_mₑ": 5.2, "hole_masses_by_direction_mₑ": {"at 2° from c": 3.4, "along b": 4.8, "at 2° from the normal to the bc plane": 13}, "hole_mass_within_layers_mₑ": 5.4, "hole_density_of_states_mass_mₑ": 6.1, "effective_density_of_valence_states_at_300_K_per_cm3": 3.8e+20, "distance_to_the_next_valence_band_of_its_spin_eV": 0.2}, "structure": {"cell": {"a": 6.693, "b": 10.969, "c": 6.665, "beta": 109.34}, "sites": [["Tl", "2a", 0, 0, 0], ["Ru", "2d", 0, 0.5, 0.5], ["Br", "4i", 0.2665, 0, 0.722], ["Br", "8j", 0.2235, 0.3387, 0.7304]], "relaxed_in": "r²SCAN+rVV10", "starting_structure": "a calculated one from the Alexandria database"}, "ground_state": {"method": "r²SCAN+rVV10", "program": "dft", "energy_above_hull_meV_per_atom": 38, "magnetic_order": "antiferromagnetic"}, "notes_on_the_results": {"notes": ["The gap of these bands, 0.36 eV, is well under HSE06's, 1.24, so their edges may be other states than the real ones, or have other shapes.", "The magnetic cell is twice as large as the crystal's primitive cell. That folds the bands, so the next band can be the same one, brought from another wavevector.", "The remaining notes are on the crystal's structure and ground state.", "In its magnetic order, a distortion strains the crystal by up to 0.7% and shifts atoms by up to 0.06 Å, which is averaged out in the structure that is given."], "on_the_method": {"known_error": "We have no test on magnets or on bands as narrow as its electrons' and holes', whose masses depend strongly on the functional, and whose real carriers often hop as small polarons."}}, "run_times": {"this_property": ["r²SCAN+rVV10 single point with band energies, 6 runs (16 atoms, 108 k-points, spin-polarised): from 37 s (bands at 1 k-point) to 2.1 min (bands at 320 k-points) on 16 vCPUs (Intel Xeon), summing to 8.5 min.", "BoltzTraP2, band interpolation and Boltzmann transport (16 atoms, 10 bands, 547 irreducible k-points): 7 s on 4 vCPUs (AMD EPYC).", "Together these used 2.3 vCPU-hours."]}}